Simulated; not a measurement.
{"formula": "Na6(SO4)2ClF", "space_group": "Fm-3m", "property": "Seebeck coefficient against doping and temperature", "of": {"carriers": "holes"}, "method": {"name": "Boltzmann equation at a constant relaxation time, on r²SCAN's bands with spin–orbit coupling", "program": "The DFT code and BoltzTraP2 26.3.1", "known_error": "In our only tests with gaps over 1 eV in r²SCAN, on three oxides and TiCoSb, whose gaps reach 2.2 eV, it fell short of all 14 measured coefficients, typically by a third."}, "notes": ["BoltzTraP2 interpolated the bands from 28 k-points that symmetry leaves distinct, and misses further points near the edges by about 1 meV.", "Each mass is that of one parabolic band with as many holes and the same conductivity or Seebeck coefficient.", "While one sign of carrier conducts, the coefficient depends on how the relaxation time changes with energy, and not on its length. The second set of values has scattering in proportion to the density of states, which in doped crystals missed measurements by more, nearly always falling short, and sometimes had the wrong sign.", "Doping only moves the Fermi level in the static crystal's bands, which is crude at 10²¹ per cm³. Phonon drag and polarons are left out, and whether the crystal can be so doped or so heated isn't calculated.", "The remaining notes are on the crystal's structure and ground state.", "The gap in r²SCAN is typically 20 to 30% too narrow, by our tests."], "caution": "Some of these results are doubtful; see the notes after them.", "values": {"net_doping_per_cm3": [1e+18, 1e+19, 1e+20, 1e+21], "seebeck_coefficient_microvolt_per_K": {"300 K": [913, 715, 517, 319], "600 K": [929, 731, 532, 331], "900 K": [928, 729, 530, 329]}, "seebeck_coefficient_with_scattering_by_density_of_states_microvolt_per_K": {"300 K": [932, 733, 534, 330], "600 K": [905, 706, 507, 304], "900 K": [902, 704, 505, 303]}, "conductivity_over_relaxation_time_1e18_per_ohm_m_s": {"300 K": [0.00047, 0.0047, 0.047, 0.48], "600 K": [0.00064, 0.0064, 0.064, 0.66], "900 K": [0.00066, 0.0066, 0.066, 0.67]}, "fermi_level_below_the_valence_band_top_eV": {"300 K": [-0.22, -0.16, -0.1, -0.04], "600 K": [-0.46, -0.34, -0.23, -0.1], "900 K": [-0.71, -0.54, -0.36, -0.17]}, "conductivity_mass_in_electron_masses": {"300 K": [60, 59, 59, 59], "600 K": [44, 44, 44, 43], "900 K": [42, 42, 42, 42]}, "seebeck_mass_in_electron_masses": {"300 K": [26, 26, 26, 26], "600 K": [15, 15, 15, 14], "900 K": [9.6, 9.6, 9.6, 9.2]}, "highest_power_factor_over_relaxation_time_1e10_W_per_m_K2_s": {"300 K": 4.9, "600 K": 7.2, "900 K": 7.3}, "doping_at_that_power_factor_per_cm3": {"300 K": 1e+21, "600 K": 1e+21, "900 K": 1e+21}, "seebeck_coefficient_at_that_power_factor_microvolt_per_K": {"300 K": 319, "600 K": 331, "900 K": 329}, "gap_of_these_bands_eV": 5.62}, "structure": {"cell": {"a": 10.037}, "sites": [["Na", "24e", 0.2782, 0, 0], ["S", "8c", 0.25, 0.25, 0.25], ["Cl", "4a", 0, 0, 0], ["O", "32f", 0.3353, 0.3353, 0.3353], ["F", "4b", 0.5, 0.5, 0.5]], "relaxed_in": "r²SCAN", "starting_structure": "a measured one from the Crystallography Open Database"}, "ground_state": {"method": "r²SCAN", "program": "dft", "energy_above_hull_meV_per_atom": 0, "magnetic_order": "none"}, "notes_on_the_results": {"notes": ["The holes are so heavy that they may hop rather than move in bands, which the calculation assumes.", "The bands have a gap of 5.62 eV, against a gap of 5.62 eV without spin–orbit coupling.", "Within 0.3 eV of their top, the valence bands have maxima at Γ (one valley, shared by 2 bands), at Γ (one valley, 0.02 eV lower), at W (one valley, 0.23 eV lower) and at X (3 valleys, 0.26 eV lower). Valleys with a barrier of under 15 meV between them count as one.", "The highest power factor is sought among the dopings of 10¹⁷ to 10²¹ per cm³ that give the coefficient the carriers' own sign, and leave the Fermi level within 0.5 eV of the gap. At 300, 600 and 900 K it is still rising at one of those limits."]}, "run_times": {"this_property": ["r²SCAN+SOC single point with band energies, 3 runs (18 atoms, 4×4×4 k-mesh): from 5 s (bands at 2 k-points) to 26 s (bands at 42 k-points) on 16 vCPUs (Intel Xeon), summing to 47 s.", "BoltzTraP2, band interpolation and Boltzmann transport (18 atoms, 7 bands, 28 irreducible k-points): 4 s on 4 vCPUs (AMD EPYC).", "BoltzTraP2, band interpolation and search for valleys (18 atoms, 7 bands, 28 irreducible k-points): 2 s on 4 vCPUs (AMD EPYC).", "Together these used 13 vCPU-minutes."]}}